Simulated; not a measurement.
{"formula": "Zr5Ti7O24", "space_group": "P2", "property": "piezoelectric response", "method": {"name": "r²SCAN, from the Berry phases and stresses of strained cells, the Born charges and the vibrations at Γ, at 0 K", "program": "dft", "known_error": "In our tests of r²SCAN on three crystals like wurtzite, d₃₃ was 2 to 20% from the measured one, and a soft crystal's coefficients, or those whose electrons' and atoms' parts largely cancel, can be much further off."}, "notes": ["The coefficients are the independent ones of one domain, in Voigt's notation, with x along a and y in the plane of a and b. e is for a held strain, and d for a free crystal. Both change sign in the inverted crystal.", "The remaining notes are on the crystal's structure and ground state.", "In a wide-gap oxide of Ti, V, Nb, Ta, Mo or W, the gap in r²SCAN is typically 0 to 15% below the measured edge of absorption, by our tests."], "structure": {"cell": {"a": 4.804, "b": 5.488, "c": 14.972, "beta": 92.28}, "sites": [["Zr", "1a", 0, 0, 0], ["Zr", "1b", 0, 0.4078, 0.5], ["Zr", "1c", 0.5, 0.4903, 0], ["Zr", "2e", 0.0207, 0.9733, 0.3349], ["Ti", "1d", 0.5, 0.8621, 0.5], ["Ti", "2e", 0.024, 0.382, 0.1716], ["Ti", "2e", 0.4742, 0.5033, 0.6698], ["Ti", "2e", 0.4783, 0.8814, 0.834], ["O", "2e", 0.1919, 0.3035, 0.9349], ["O", "2e", 0.197, 0.0775, 0.7815], ["O", "2e", 0.2201, 0.2861, 0.6152], ["O", "2e", 0.2209, 0.5853, 0.7682], ["O", "2e", 0.2464, 0.0836, 0.4479], ["O", "2e", 0.2574, 0.3019, 0.276], ["O", "2e", 0.2423, 0.7638, 0.5922], ["O", "2e", 0.2741, 0.0939, 0.1084], ["O", "2e", 0.2714, 0.588, 0.113], ["O", "2e", 0.2812, 0.7942, 0.9378], ["O", "2e", 0.2915, 0.5891, 0.4279], ["O", "2e", 0.3386, 0.8048, 0.2728]], "relaxed_in": "r²SCAN", "starting_structure": "a calculated one from the Alexandria database"}, "values": {"largest_longitudinal_e_C_per_m2": null, "largest_longitudinal_d_pC_per_N": null, "largest_shear_d_pC_per_N": null, "size_of_hydrostatic_d_pC_per_N": null, "largest_longitudinal_g_mV_m_per_N": null, "largest_thickness_coupling_k2_percent": null, "largest_shear_thickness_coupling_k2_percent": null, "largest_clamped_film_e31f_C_per_m2": null, "largest_harvesting_figure_GPa": null, "e_C_per_m2": null, "d_pC_per_N": null}, "ground_state": {"method": "r²SCAN", "program": "dft", "energy_above_hull_meV_per_atom": 27, "magnetic_order": "none"}, "notes_on_the_results": {"notes": ["No reliable coefficients were found. With the atoms free, the lowest eigenvalue of the elastic constants, which counts a shear's constant twice, is −56.8 GPa, and still −30.3 GPa with the vibrations and strains stiffened by their likely error, so in this method the structure is mechanically unstable. The lowest eigenvalue belongs to a strain in the proportions ε₄ = 1, ε₆ = 0.3, with x along a and y in the plane of a and b. What the strained cells gave in r²SCAN follows. Those numbers are for a cell that is held in this shape, and don't count as results. Elastic constants, with the atoms free and no field: C₁₁ = 356, C₁₂ = 141, C₁₃ = 169, C₂₂ = 168, C₂₃ = 34.2, C₃₃ = 311, C₄₄ = −20.9, C₅₅ = 90.8, C₆₆ = 46.0, C₁₅ = −8.4, C₂₅ = −45.3, C₃₅ = −18.4 and C₄₆ = −23.7 GPa. Piezoelectric stress coefficients, with x along a and y in the plane of a and b: e₁₄ = 2.00, e₁₆ = 2.94, e₂₁ = 0.54, e₂₂ = 1.69, e₂₃ = 0.99, e₂₅ = 0.25, e₃₄ = 4.70 and e₃₆ = 0.54 C/m².", "The remaining notes are on the crystal's structure and ground state.", "Another structure of this formula, one from the Materials Project in space group Pc, lies 13 meV per atom below the crystal."]}, "run_times": {"this_property": ["r²SCAN DFPT Γ-point phonons, permittivity and Born charges with their ground state (36 atoms, 24 k-points, further k-points of its own for the field's response): 2.1 min on 16 vCPUs (AMD EPYC).", "r²SCAN DFPT Γ-point phonons with their ground state (36 atoms, 100 k-points): 4.2 min on 16 vCPUs (AMD EPYC).", "r²SCAN single point with Berry-phase polarisation, 9 runs (36 atoms, 50 k-points): 8 to 23 s each on 16 vCPUs, summing to 1.8 min.", "Together these used 2.2 vCPU-hours."]}}